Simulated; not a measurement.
{"formula": "YbAu", "space_group": "Pm-3m", "property": "Bader charges", "method": {"name": "r²SCAN, with Bader's analysis of the density", "program": "our DFT code", "known_error": "In our tests on over 100 crystals, our DFT code's and VASP's mean charges of an element differed by 0.01 e in the median, and by about 0.3 e at most, in perchlorates, where our DFT code's match a calculation with all the electrons."}, "notes": ["A Bader charge is not an oxidation state: in a salt it's usually smaller, and in an alloy it also counts how the atoms share the space.", "Our own script averages the atoms' charges, and gives any maximum of the density on a bond between two like atoms of a non-metal or metalloid to those atoms.", "Electrons between the atoms, as in an electride, count as an atom's unless the density has a maximum there.", "The values leave out spin–orbit coupling.", "The remaining notes are on the crystal's structure and ground state.", "A real form can lie above another if it is made at high pressure or temperature. DFT can also misrank two forms, as r²SCAN puts rutile above anatase, and hcp Co above bcc.", "r²SCAN binds trivalent Yb too weakly, by about 0.6 eV for each Yb atom beyond its usual error, and divalent YbCl₂ by 0.4, in our tests against measurement. It also puts Yb's filled 4f levels too high, which narrows the gap of a compound of divalent Yb or closes it."], "caution": "The crystal's structure or ground state is in some doubt; see the notes after the results.", "structure": {"cell": {"a": 3.562}, "sites": [["Yb", "1a", 0, 0, 0], ["Au", "1b", 0.5, 0.5, 0.5]], "relaxed_in": "r²SCAN", "starting_structure": "a measured one from the Crystallography Open Database"}, "values": {"mean_charges_e": {"Yb": 1.4, "Au": -1.4}, "mean_basin_volumes_Å3": {"Yb": 16.1, "Au": 29.1}}, "ground_state": {"method": "r²SCAN", "program": "our DFT code", "energy_above_hull_meV_per_atom": 22, "magnetic_order": "none"}, "notes_on_the_results": {"notes": ["The remaining notes are on the crystal's structure and ground state.", "The crystal lies 22 meV per atom above another structure of this formula, one from the Materials Project in space group Pnma.", "Spin–orbit coupling takes the ground state's density of states at the Fermi level from 0.98 to 1.90 per eV per atom. So large a change may come from a sharp peak, and is then unreliable."]}, "run_times": {"this_property": ["Our DFT code, r²SCAN single point with Bader charges (2 atoms, 4,394 k-points): 8 s on 4 vCPUs (AMD EPYC)."]}}